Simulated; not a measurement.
{"formula": "KTl(SH)2", "space_group": "I4/m", "property": "refractive index and optical absorption", "method": {"name": "r²SCAN by independent particles, moved to HSE06's gap, without excitons, local fields, phonons or spin–orbit coupling", "program": "dft", "known_error": "In our tests on 54 crystals with direct gaps over 1.2 eV, it missed the refractive index measured below the gap by 3% on average, while Abbe numbers were about a quarter too high, and absorption near the edge was often only half the measured."}, "notes": ["If p, d or f levels of Tl form a band edge, spin–orbit coupling mixes them, which can brighten a weak or forbidden transition, though not one that parity forbids, and can shrink the spread between polarisations.", "The onsets share the error of HSE06's gap. In our tests on 56 compounds of Tl, Pb or Bi, HSE06 without spin–orbit coupling missed the measured gap by 0.5 eV on average, and was usually too wide.", "Coordinates of k are in the reciprocal axes of the conventional cell.", "The remaining notes are on the crystal's structure and ground state.", "The gap in r²SCAN is typically 20 to 30% too narrow, by our tests.", "With spin–orbit coupling a gap in r²SCAN is usually too narrow, so it needn't be nearer the real one than the gap without."], "caution": "Some of these results are doubtful; see the notes after them.", "values": {"refractive_index_at_long_wavelengths": 2.18, "electronic_permittivity": 4.76, "refractive_index_at_589_nm": 2.32, "refractive_index_at_589_nm_by_polarisation": {"across c": 2.34, "along c": 2.3}, "birefringence_at_long_wavelengths": 0.044, "birefringence_at_589_nm": 0.041, "abbe_number": null, "onset_of_direct_absorption_at_1_per_μm_eV": 2.97, "onset_above_band_gap_eV": 0.23, "onset_of_direct_absorption_at_10_per_μm_eV": 3.72, "direct_absorption_at_589_nm_per_μm": 0, "efficiency_of_an_ideal_solar_cell_0.5_μm_thick_by_direct_absorption_percent": 4.9}, "structure": {"cell": {"a": 7.62, "c": 8.756}, "sites": [["K", "4d", 0, 0.5, 0.25], ["Tl", "4e", 0, 0, 0.2121], ["H", "8h", 0.2552, 0.3849, 0], ["S", "8h", 0.2075, 0.7346, 0]], "relaxed_in": "r²SCAN", "starting_structure": "a calculated one, made by putting other elements into a structure from the Materials Project or the Crystallography Open Database and relaxing it with the learned potential PET-OMat"}, "ground_state": {"method": "r²SCAN", "program": "dft", "energy_above_hull_meV_per_atom": 10, "magnetic_order": "none"}, "notes_on_the_results": {"notes": ["Every transition is moved up by 0.36 eV, which makes the least direct gap 2.75 eV, as in HSE06. That is also its band gap, to within 0.02 eV.", "The transition across r²SCAN's least direct gap, at the zone-boundary point k = (0, 0, 1), is forbidden or nearly so: its Kane energy 2|p|²/m is under 0.01 eV. The first transition at that point whose mean Kane energy is 1 eV or more lies 0.06 eV higher.", "Some polarisation reaches 1 per μm at 2.82 eV, and at 3.40 eV all of them do, a spread of 0.58 eV. By axis, it is first reached at 3.40 eV across c and 2.82 eV along c.", "Up to 10 eV, the mean ε₂, smoothed by 0.1 eV, has a peak of 9.0 at 4.4 eV.", "The mean index rises by 0.1272 from 656 to 486 nm, for an Abbe number of 10.4, which doesn't count, since the crystal absorbs at or near those wavelengths.", "Sunlight (AM1.5G) offers 3.6 mA/cm² above the band gap of 2.74 eV, of which a film 500 nm thick on a mirror, with no reflection at its front, absorbs 2.2. With only the radiative loss of a perfect absorber with that gap, a film's efficiency would be 4.9%.", "Spin–orbit coupling, which is left out, narrows the least direct gap by 0.26 eV, and may move the onsets by as much."]}, "run_times": {"this_property": ["HSE06 single point with band energies (12 atoms, 45 k-points, bands at 5 k-points): 14 s on 16 vCPUs (AMD EPYC).", "r²SCAN single point with independent-particle optics (12 atoms, 4×4×4 k-mesh, 85 bands, k·p interpolation between the k-points): 30 s on 4 vCPUs (AMD EPYC).", "r²SCAN single point with independent-particle optics (12 atoms, 4×4×4 k-mesh, 1 k-point for the optics, 20 empty bands): 8 s on 4 vCPUs (AMD EPYC).", "Together these used 6.3 vCPU-minutes."]}}